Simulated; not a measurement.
{"formula": "SrCaMnTiO6", "space_group": "Pma2", "property": "effective masses", "method": {"name": "r²SCAN+U without spin–orbit coupling or phonons, as the bare bands' conductivity masses, averaged over each edge's carriers at 300 K", "program": "The DFT code and BoltzTraP2 26.3.1", "known_error": "We have no test on magnets, whose masses depend strongly on the functional and the U."}, "notes": ["A carrier's mass is the harmonic mean over directions.", "The distance to the next band is the least at one k-point, among the states within 0.1 eV of the edge.", "The moments are held in their order, which a real crystal may have lost at 300 K. Another order, even of nearly the same energy, can halve or double a heavy mass.", "Values are capped at 50 mₑ. A heavier mass is only rough, and the interpolation's noise can make it far too light.", "These masses can depend strongly on the U, and with the same U two codes differed by a quarter in one of our tests. Real carriers in such a crystal may hop as small polarons, which are left out.", "The remaining notes are on the crystal's structure and ground state.", "In our tests on oxides, the gap in r²SCAN with a U missed measured ones by 0.5 eV on average, and was about as often too wide as too narrow.", "r²SCAN+U can choose the wrong magnetic order, or give one to a crystal that really has none."], "caution": "Some of these results are doubtful; see the notes after them.", "structure": {"cell": {"a": 5.401, "b": 5.431, "c": 7.605}, "sites": [["Sr", "2c", 0.25, 0.2466, 0], ["Ca", "2c", 0.25, 0.2539, 0.488], ["Mn", "2c", 0.25, 0.7519, 0.2488], ["Ti", "2c", 0.25, 0.7517, 0.7399], ["O", "2a", 0, 0, 0.2218], ["O", "2a", 0, 0, 0.7679], ["O", "2b", 0, 0.5, 0.2851], ["O", "2b", 0, 0.5, 0.7106], ["O", "2c", 0.25, 0.704, 0.0021], ["O", "2c", 0.25, 0.8141, 0.4901]], "relaxed_in": "r²SCAN+U (U = 1.7 eV on Mn and 1.4 eV on Ti)", "starting_structure": "a calculated one from the Materials Project"}, "values": {"electron_mass_mₑ": 0.56, "electron_masses_by_direction_mₑ": {"along b": 0.35, "along a": 0.41, "along c": 49}, "electron_density_of_states_mass_mₑ": 1.2, "effective_density_of_conduction_states_at_300_K_per_cm3": 3.4e+19, "distance_to_the_next_conduction_band_of_its_spin_eV": 0.0, "hole_mass_mₑ": 1.7, "hole_masses_by_direction_mₑ": {"along a": 1.1, "along b": 1.2, "along c": "over 50"}, "hole_density_of_states_mass_mₑ": 3.1, "effective_density_of_valence_states_at_300_K_per_cm3": 1.4e+20, "distance_to_the_next_valence_band_of_its_spin_eV": 0.0}, "ground_state": {"method": "r²SCAN+U", "program": "dft", "energy_above_hull_meV_per_atom": 30, "magnetic_order": "antiferromagnetic"}, "notes_on_the_results": {"notes": ["Holes: 1.08 mₑ along a, 1.21 along b and 140 along c, with a harmonic mean of 1.70. Their density-of-states mass, with all bands and valleys, is 3.08 mₑ. At the edge's own wavevector, the next band of its spin lies 0.01 eV lower. Among the states within 0.1 eV of the edge, that vertical distance falls to zero.", "The gap of these bands, 1.03 eV, is well under HSE06's, 2.04, but HSE06 can overstate the gaps of such compounds, so either may be the nearer.", "The magnetic cell is twice as large as the crystal's primitive cell. That folds the bands, so the next band can be the same one, brought from another wavevector.", "The remaining notes are on the crystal's structure and ground state.", "Another structure of this formula, one from the Materials Project in space group P2_1, lies 19 meV per atom below the crystal."]}, "run_times": {"this_property": ["r²SCAN+U single point with band energies, 8 runs (40 atoms, 100 k-points, spin-polarised): from 1.8 min (bands at 33 k-points) to 7.0 min (bands at 160 k-points) on 16 vCPUs, summing to 34 min.", "BoltzTraP2, band interpolation and Boltzmann transport (40 atoms, 28 bands, 531 irreducible k-points): 18 s on 4 vCPUs (AMD EPYC).", "Together these used 9.2 vCPU-hours."]}}